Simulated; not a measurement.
{"formula": "PbMnIn2I6", "space_group": "R3", "property": "refractive index and optical absorption", "method": {"name": "r²SCAN+U+rVV10 by independent particles, moved to HSE06's gap, without excitons, local fields, phonons or spin–orbit coupling", "program": "dft", "known_error": "We have no test on magnets, and in our tests on 54 other crystals with direct gaps over 1.2 eV, it missed the refractive index measured below the gap by 3% on average."}, "notes": ["In a magnet one shift for all transitions is crude, and those within an ion's own shell, which colour many such crystals, are missing. If p, d or f levels of Pb and I form a band edge, spin–orbit coupling mixes them, which can brighten a weak or forbidden transition, though not one that parity forbids.", "The onsets share the error of HSE06's gap. In our tests on 44 magnetic insulators of 3d metals, HSE06 missed the measured gap, mostly an edge of absorption, by 0.7 eV on average, and was usually too wide.", "The remaining notes are on the crystal's structure and ground state.", "In our tests on five chlorides and bromides, the gap in r²SCAN with a U was up to 1.5 eV too narrow.", "With spin–orbit coupling a gap in r²SCAN+U+rVV10 is usually too narrow, so it needn't be nearer the real one than the gap without.", "r²SCAN+U+rVV10 can choose the wrong magnetic order, or give one to a crystal that really has none."], "caution": "Some of these results are doubtful; see the notes after them.", "structure": {"cell": {"a": 8.304, "c": 20.404}, "sites": [["Pb", "3a", 0, 0, 0], ["Mn", "3a", 0, 0, 0.4983], ["In", "3a", 0, 0, 0.2869], ["In", "3a", 0, 0, 0.7919], ["I", "9b", 0.0129, 0.4108, 0.2407], ["I", "9b", 0.0803, 0.719, 0.0789]], "relaxed_in": "r²SCAN+U+rVV10 (U = 1.7 eV on Mn)", "starting_structure": "a calculated one from the Alexandria database"}, "values": {"refractive_index_at_long_wavelengths": 2.41, "electronic_permittivity": 5.78, "refractive_index_at_589_nm": 2.62, "refractive_index_at_589_nm_by_polarisation": {"across c": 2.65, "along c": 2.56}, "birefringence_at_long_wavelengths": 0.071, "birefringence_at_589_nm": 0.096, "abbe_number": 7.6, "onset_of_direct_absorption_at_1_per_μm_eV": 2.82, "onset_above_band_gap_eV": 0.13, "onset_of_direct_absorption_at_10_per_μm_eV": 3.28, "direct_absorption_at_589_nm_per_μm": 0, "efficiency_of_an_ideal_solar_cell_0.5_μm_thick_by_direct_absorption_percent": 6.4}, "ground_state": {"method": "r²SCAN+U+rVV10", "program": "dft", "energy_above_hull_meV_per_atom": 75, "magnetic_order": "antiferromagnetic"}, "notes_on_the_results": {"notes": ["Every transition is moved up by 0.37 eV, which makes the least direct gap 2.78 eV, as in HSE06. The band gap in HSE06 is 2.69 eV, and without phonons nothing is absorbed between the two.", "The transition across r²SCAN+U+rVV10's least direct gap is weak: its Kane energy 2|p|²/m is 0.40 eV, as a mean over polarisations (0.55 across c and 0.10 along c). That is summed over the 2 transitions within about 0.03 eV of the lowest. The first transition at that point whose mean Kane energy is 1 eV or more lies 0.76 eV higher.", "The polarisations' onsets lie close together: their spread, from where one reaches 1 per μm to where all do, is 0.06 eV.", "Up to 10 eV, the mean ε₂, smoothed, has peaks of 11 at 4.6 eV and 4.3 at 8.4 eV.", "Sunlight (AM1.5G) offers 4.1 mA/cm² above the band gap of 2.69 eV, of which a film 500 nm thick on a mirror, with no reflection at its front, absorbs 2.9. With only the radiative loss of a perfect absorber with that gap, a film's efficiency would be 6.4%.", "The order of its spins splits polarisations that the given structure makes alike, so the spread of the onsets is unsure, and the birefringence may owe something to that order.", "Spin–orbit coupling, which is left out, narrows the band gap by an estimated 0.43 eV, and may move the onsets by as much. The Abbe number would be lower, with the edge so near to blue light. A solar cell's efficiency could be far from this one.", "The remaining notes are on the crystal's structure and ground state.", "The ground state's band edges weren't searched for again with spin–orbit coupling, so its gap with that may be too wide."]}, "run_times": {"this_property": ["HSE06 single point with band energies (20 atoms, 12 k-points, bands at 6 k-points, spin-polarised): 24 min on 32 vCPUs (AMD EPYC).", "PBEsol+U single point (20 atoms, 4 k-points, spin-polarised): 40 s on 4 vCPUs (Intel Xeon).", "HSE06 single point (20 atoms, 12 k-points, spin-polarised): 13 min on 32 vCPUs (AMD EPYC).", "r²SCAN+U+rVV10 single point with independent-particle optics, 2 runs (20 atoms, 64 k-points, spin-polarised): 3.5 min (1 k-point for the optics, 54 empty bands) and 2.4 h (145 empty bands) on 16 vCPUs (AMD EPYC).", "Together these used 59 vCPU-hours."]}}